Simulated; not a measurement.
{"formula": "CaNiF4", "space_group": "C2/c", "property": "magnetic ordering temperature, exchange couplings and magnons", "method": {"name": "r²SCAN+U (U = 2.4 eV on Ni) fit to collinear orders' energies, with a classical Monte Carlo", "program": "The DFT code and UppASD 6.0.2", "known_error": "On oxides and fluorides with a U it was mostly too low, and came within a quarter of the measured ordering temperature for 7 of 9 in our first test but only 1 of 11 in a second, where it gave 0.1 to 2 times the measured one, and it was far too high for a ferromagnetic iodide."}, "notes": ["These values belong to the calculated collinear order, which may well not be the real one, and another order would have others.", "The couplings are from the energies of collinear orders, with the relaxed crystal held. 16 runs were made, in cells of up to 24 atoms. The k-meshes have 30 to 60 points.", "The Curie–Weiss temperature is much rougher than an ordering temperature, and can have the wrong sign where couplings compete.", "A coupling's neighbours are the number of such pairs that an atom of its first site has, on average.", "With the same couplings, quantum spins S would have mean-field and Curie–Weiss temperatures (S + 1)/S times as large as these classical ones.", "With a U the couplings and magnons may still be too strong. Classical spins order too low, which can hide that in the temperature.", "The remaining notes are on the crystal's structure and ground state.", "In our tests on five chlorides and bromides, the gap in r²SCAN with a U was up to 1.5 eV too narrow. We have tested no fluoride, whose gap may be several eV too narrow.", "r²SCAN+U can choose the wrong magnetic order, or give one to a crystal that really has none."], "caution": "Some of these results are doubtful; see the notes after them.", "structure": {"cell": {"a": 7.292, "b": 8.415, "c": 6.002, "beta": 115.09}, "sites": [["Ca", "4e", 0, 0.121, 0.25], ["Ni", "4e", 0, 0.5167, 0.25], ["F", "8f", 0.0182, 0.3385, 0.4904], ["F", "8f", 0.2017, 0.0117, 0.0937]], "relaxed_in": "r²SCAN+U (U = 2.4 eV on Ni)", "starting_structure": "a calculated one from the Alexandria database"}, "values": {"neel_temperature_K": null, "mean_field_temperature_K": 10, "curie_weiss_temperature_K": 7.1, "model_keeps_the_order": true, "magnon_bandwidth_meV": 5.2, "fastest_magnon_speed_km_per_s": 0.39, "mean_spins_with_what_they_induce_μB": {"Ni": 2.0}, "chief_couplings": [{"pair": "Ni–Ni", "distance_Å": 3.01, "neighbours": 2, "spins": "parallel", "J_meV": 1.2}, {"pair": "Ni–Ni", "distance_Å": 5.57, "neighbours": 4, "spins": "half opposed", "J_meV": 0.0}, {"pair": "Ni–Ni", "distance_Å": 5.76, "neighbours": 2, "spins": "half opposed", "J_meV": -0.01}, {"pair": "Ni–Ni", "distance_Å": 6.0, "neighbours": 2, "spins": "parallel", "J_meV": -0.07}, {"pair": "Ni–Ni", "distance_Å": 6.61, "neighbours": 2, "spins": "opposed", "J_meV": -0.19}, {"pair": "Ni–Ni", "distance_Å": 6.96, "neighbours": 4, "spins": "half opposed", "J_meV": -0.01}]}, "ground_state": {"method": "r²SCAN+U", "program": "dft", "energy_above_hull_meV_per_atom": 63, "magnetic_order": "antiferromagnetic", "kind_of_order_is_decided_in_this_method": false}, "notes_on_the_results": {"notes": ["They are fitted to E = −Σ J e·e over pairs of unit vectors, so a positive J favours parallel spins. There are 7 couplings, out to 7.0 Å, which take in those of longer bonds. Of the couplings, 1 is too small to tell from none, and taken as none. The fit has no separate term for one bond within that reach, at 6.86 Å, so its coupling is either missing or taken in by others. The fit misses the energies by 0.00 meV per spin, where those energies span 2.8 meV per spin.", "All of one atom's couplings add up to: Ni +2.63 meV. In such a sum each counts as positive where it favours this order. In the model, parallel spins lie 0.39 meV per spin above this order, with the structure held.", "This order isn't quite stable in the model, but cooling it in UppASD finds nothing that is lower by a thousandth of its energy.", "In a classical Monte Carlo (UppASD) it orders at 2.4 K, against 10 K in mean field. In one direction the order has next to no stiffness, so the Monte Carlo's figure depends much on the shape of the sample that was simulated, and isn't given as a value.", "The magnons are from linear spin-wave theory without anisotropy. The long waves' speed in the slowest direction couldn't be settled.", "The remaining notes are on the crystal's structure and ground state.", "The magnetic order is undecided, since the lowest states are too close to rank with confidence.", "The gap depends on the order: in r²SCAN+U and on the same k-points, another state, with a net moment of 2.0 μB per formula unit, has a gap that is 0.06 eV narrower."]}, "run_times": {"this_property": ["r²SCAN+U single point, 13 runs (24 atoms, spin-polarised): from 8 s to 15 s (both of those: 32 k-points) on 16 vCPUs (AMD EPYC), summing to 2.5 min.", "r²SCAN+U single point, 3 runs (spin-polarised): from 12 s (12 atoms, 60 k-points) to 21 s (24 atoms, 30 k-points) on 4 vCPUs (AMD EPYC), summing to 49 s.", "UppASD, classical Heisenberg Monte Carlo temperature scan with the model's ground state and spin waves (4 spins and 32 couplings per cell, supercells of some thousands of spins): 51 s on 16 vCPUs (AMD EPYC).", "Together these used 57 vCPU-minutes."]}}